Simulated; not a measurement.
{"step": "CH3CH* → CH3C* + H*", "face": "Mo(321)", "about": "Part of a network of reactions for the thermal atomic layer deposition of Mo on itself. The slab was cut from the crystal at rev-vdW-DF2's lattice (a = 3.149 Å), and is 8.2 Å thick, with its lowest 45% of atoms held. It has narrow (110) terraces, between close-packed steps. In rev-vdW-DF2's tests of this slab with Cl, CO and an adatom, a finer k-mesh than the energies' moved an energy of adsorption by up to 0.02 eV (0.9%), a wider cell (where the site was the same) by 0.010 eV (0.5%), and more held layers by 0.007 eV (0.4%), where the percentages are of those energies' mean size.", "method": "Plane-wave PAW DFT in our DFT code. rev-vdW-DF2 made the structures and vibrations, from starts that learned potentials proposed, and r²SCAN+rVV10, optB88-vdW and RPBE are single points on those structures. optB88-vdW is close kin to rev-vdW-DF2, so their agreement shows little, and RPBE has no dispersion, so it binds large fragments too weakly. A star marks what is adsorbed. Each fragment is alone in its cell on a clean face, where a film that grows is crowded and rough. Energies are electronic, with no zero-point energy unless they say so. The slab is Mo66, with its lowest 30 atoms held, in a cell of 1.11 nm² by 25 Å, with a dipole correction. Its k-mesh is 2×2 shifted for structures and 3×3 for energies, which are extrapolated from a Gaussian smearing of 0.2 eV. Each energy had a search for lower electronic states. rev-vdW-DF2's also tested for a magnet, and the other methods have spin only where it found one. Wavenumbers are with the slab held still, so by the reduced mass the stretch of a bond to one of its atoms is too low, by up to about half where that atom is much the lighter. Reactants and products are each at their lowest found, and apart, from runs that aren't among those timed here. Atoms count as bonded within 1.22 times the sum of their covalent radii plus 0.1 Å, and hollows of different stacking aren't told apart.", "search": "The learned potential PET-MAD began 18 scans and 40 guesses with the bonds half made, and refined the lowest, which it also tried at 24 other places. Another learned potential climbed from 32 copies of the lowest tops. DFT tried 4 of the lowest paths, and a lower one may exist. Moves between sites and conformers are taken to be faster than the step. One calculator jumped between all these structures, which is the likely cause of any warning on its trajectory's energy.", "known_errors": ["Against 15 barriers of small molecules on Ru, Rh, Ir and NiAl, derived from measurements (three are those of functionals that match molecular beams, one of them RPBE), the mean absolute error was 0.41 eV (46% of the mean size) in rev-vdW-DF2, 0.50 (55%) in r²SCAN+rVV10, 0.35 (39%) in optB88-vdW and 0.16 (18%) in RPBE. On average rev-vdW-DF2 put the 7 from the gas 0.56 eV (77%) too low, the 5 splittings on the surface 0.29 eV (31%) too low and the 3 recombinations 0.28 eV (22%) too high. In rev-vdW-DF2, 29 differences between them of over 0.2 eV (0.87 on average) were 58% off, and 86% had the right sign. So rev-vdW-DF2 missed our pass mark (0.2 eV and 25%, with differences under 50% off and 85% right in sign). RPBE met it. Trends between faces are barely tested. No measured case had a halogen, a precursor or a large ligand, or was on Mo or a silicide.", "A random 162 steps were searched again on PET-MAD alone, about three times as hard and from another seed. In rev-vdW-DF2 its top was over 0.1 eV lower (about 14% of a typical barrier) in 24, and that much higher in 11. Only 10 of the lower ones were converged saddles that lead to the products, and those were at most 0.5 eV lower.", "As a test of the program alone, VASP made r²SCAN+rVV10 single points on the same structures for 1099 steps of smaller fragments without spin. Its barriers differed from our DFT code's by a mean 0.004 eV (0.6% of their mean size), and by at most 0.03."], "outcome": "The top is a saddle that was converged on DFT's forces, with a negative curvature along its mode. DFT relaxations from its two sides gave the structures before and after it. Those could stop at 0.05 eV/Å, so either may be a shelf and no true minimum.", "top_above_the_reactants_eV": {"rev-vdW-DF2": 0.27, "r²SCAN+rVV10": 0.31, "optB88-vdW": 0.34, "RPBE": 0.41, "range": "0.14 eV, 42% of their mean size (0.07 eV without RPBE)"}, "reaction_energy_eV": {"rev-vdW-DF2": -0.79, "r²SCAN+rVV10": -0.83, "optB88-vdW": -0.78, "RPBE": -0.69, "range": "0.14 eV, 18% of their mean size (0.05 eV without RPBE)", "signs": "agree"}, "rates": {"about": "By transition-state theory, at kT/h over the highest in free energy of the top and the two sides, with no tunnelling, diffusion or count of equivalent paths. Where two fragments meet, a constant is per site, and is to be multiplied by both coverages. The adsorbate's atoms vibrate harmonically on a rigid slab, with imaginary modes and those under 50 cm⁻¹ raised to that, which understates the entropy of what is loosely bound.", "°C": [200, 300, 400], "forward": {"rev-vdW-DF2_zero_point_change_to_the_top_eV": -0.11, "rev-vdW-DF2_prefactor_over_the_top_at_300_°C_per_s": "4.9e+12", "log10_rate_constant_per_s": {"rev-vdW-DF2": [10.9, 11.3, 11.5], "r²SCAN+rVV10": [10.5, 10.9, 11.2], "optB88-vdW": [10.2, 10.6, 11.0], "RPBE": [9.4, 10.0, 10.5], "range": [1.5, 1.3, 1.0], "range_without_RPBE": [0.7, 0.7, 0.5]}}, "backward": {"rev-vdW-DF2_zero_point_change_to_the_top_eV": -0.02, "rev-vdW-DF2_prefactor_over_the_top_at_300_°C_per_s": "5.7e+12", "log10_rate_constant_per_s": {"rev-vdW-DF2": [1.6, 3.6, 5.0], "r²SCAN+rVV10": [0.8, 2.9, 4.4], "optB88-vdW": [1.0, 3.1, 4.5], "RPBE": [1.1, 3.2, 4.6], "range": [0.8, 0.7, 0.6], "range_without_RPBE": [0.8, 0.7, 0.6]}}}, "in_rev-vdW-DF2": {"apart": {"CH3CH*": "C to 3 Mo; H to 1 Mo (×2); C to 1 Mo", "CH3C*": "C to 4 Mo; C to 1 Mo; H to 1 Mo", "H*": "H to 2 Mo"}, "along_the_path": {"before": {"eV_against_the_top_on_the_structures_mesh": -0.01, "parting_C1–H2_Å": 1.25, "bonded": "C to 4 Mo; H to 2 Mo; C to 1 Mo; H to 1 Mo"}, "top": {"eV_against_the_top_on_the_structures_mesh": 0.0, "parting_C1–H2_Å": 1.37, "bonded": "C to 4 Mo; H to 2 Mo; C to 1 Mo; H to 1 Mo"}, "after": {"eV_against_the_top_on_the_structures_mesh": -0.88, "parting_C1–H2_Å": 3.15, "bonded": "C to 4 Mo; H to 3 Mo; C to 1 Mo; H to 1 Mo"}}, "at_the_top": {"bonds_to_the_slab_Å": {"C1–Mo(s)": [2.23, 2.25, 2.26, 2.27], "H2–Mo(s)": [1.91, 2.04], "C3–Mo(s)": [2.56], "H6–Mo(s)": [2.11]}, "own_bonds_Å": {"C1–H2": 1.37, "C1–C3": 1.51, "C3–H4": 1.1, "C3–H5": 1.1, "C3–H6": 1.16}, "bader_charge_e": -0.96, "bader_charges_e": {"C1": -0.83, "H2": -0.12, "C3": -0.02, "H4": 0.04, "H5": 0.04, "H6": -0.08}, "work_function_eV": {"clean": 4.45, "with_it": 4.18}, "d_band_centre_of_the_bonded_atoms_when_clean_eV": -0.2, "largest_move_of_a_slab_atom_Å": 0.14, "wavenumbers_cm-1": "501i 174 220 284 332 396 445 851 958 972 1046 1292 1375 1448 1480 2361 2927 2984", "structure_Å": "C1 0.00 0.00 0.26; H2 1.32 -0.36 0.26; C3 -0.34 -0.17 1.72; H4 0.50 -0.49 2.35; H5 -0.78 0.76 2.14; H6 -1.19 -0.93 1.93; Mo(s) -1.29 0.72 -1.41; Mo(s) 0.75 -1.23 -1.50; Mo(s) 1.60 1.29 -0.66; Mo(s) -1.23 -1.88 0.04"}}, "run_times": ["a search for a fragment's poses with the learned potential PET-MAD (72 atoms): 114 s on 16 vCPUs (AMD EPYC).", "a search for a step's saddles with the learned potential PET-MAD (72 atoms): 222 s on 16 vCPUs (AMD EPYC).", "rev-vdW-DF2 search for a saddle and its ends in our DFT code, with the learned potential PET-MAD choosing the steps, 2 runs (72 atoms): 641 to 798 s each on 16 vCPUs (AMD EPYC, Intel Xeon).", "rev-vdW-DF2 relaxation of a slab in our DFT code (66 atoms): 29 s on 16 vCPUs (AMD EPYC).", "rev-vdW-DF2 single point on a slab in our DFT code, with a search for lower electronic states, 3 runs (66 to 72 atoms): 16 to 415 s each on 16 vCPUs (AMD EPYC, Intel Xeon).", "r²SCAN+rVV10 single point on a slab in our DFT code, with a search for lower electronic states, 2 runs (66 to 72 atoms): 117 to 150 s each on 16 vCPUs (AMD EPYC).", "optB88-vdW single point on a slab in our DFT code, with a search for lower electronic states, 2 runs (66 to 72 atoms): 36 to 57 s each on 16 vCPUs (AMD EPYC).", "RPBE single point on a slab in our DFT code, with a search for lower electronic states, 2 runs (66 to 72 atoms): 34 to 59 s each on 16 vCPUs (AMD EPYC).", "searches for saddles and their ends with a learned potential, and not DFT (72 atoms): 13 s on one shared H100.", "rev-vdW-DF2 force constants of an adsorbate by finite differences in our DFT code (72 atoms): 535 s on 16 vCPUs (AMD EPYC)."]}